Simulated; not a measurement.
{"formula": "TiO2", "space_group": "P4_2/mnm", "property": "pair of antisites", "of": {"defect": "O and Ti on each other's sites", "charge": 0}, "method": {"name": "r²SCAN supercell, relaxed in a fixed cell", "program": "dft", "known_error": "It wasn't checked against measurement; in seven tests a larger cell changed it by up to 0.34 eV, and may change it by more where the two atoms aren't neighbours or leave their sites."}, "notes": ["DFT relaxed at least one pair, and any others may have been relaxed only by a learned potential (PET-OMat).", "Only the neutral defect was calculated, though in a crystal with a gap a charged one may cost less.", "The remaining notes are on the crystal's structure and ground state.", "A real form can lie above another if it is made at high pressure or temperature. DFT can also misrank two forms, as r²SCAN puts rutile above anatase, and hcp Co above bcc.", "The gap in r²SCAN is typically 20 to 30% too narrow, by our tests."], "structure": {"cell": {"a": 4.597, "c": 2.953}, "sites": [["Ti", "2a", 0, 0, 0], ["O", "4f", 0.3046, 0.3046, 0]], "relaxed_in": "r²SCAN", "starting_structure": "a measured one from the Crystallography Open Database"}, "values": {"energy_to_exchange_two_nearby_atoms_eV": null}, "ground_state": {"method": "r²SCAN", "program": "dft", "energy_above_hull_meV_per_atom": 14, "magnetic_order": "none"}, "notes_on_the_results": {"notes": ["Its energy isn't settled. No pair that was calculated stays exchanged: on relaxing, an atom goes back to its own site, or to another site of its element, or a like atom takes the site that it left.", "The remaining notes are on the crystal's structure and ground state.", "The crystal lies 14 meV per atom above another structure of this formula, a measured one (COD 7206075) in space group I4_1/amd."]}, "run_times": {"this_property": ["The learned potential PET-OMat, relaxations of a supercell with an antisite pair, 2 runs (96 atoms, 2 defect positions): 49 s to 3.0 min each on 16 vCPUs (AMD EPYC).", "r²SCAN relaxation in a fixed cell, 3 runs (96 atoms, 2×2×2 k-mesh): from 2.3 min (3 steps) to 16 min (22 steps) on 16 vCPUs, summing to 27 min.", "r²SCAN single point, 6 runs (96 atoms, 2×2×2 k-mesh, spin-polarised): 58 s to 2.7 min each on 16 vCPUs, summing to 13 min.", "r²SCAN single point, 2 runs (6 atoms): 3 s (128 k-points) and 6 s (432 k-points) on 4 vCPUs (AMD EPYC).", "Together these used 12 vCPU-hours.", "Its runs, timed or not, include those on the perfect crystal."]}}